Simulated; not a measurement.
{"formula": "Ag2TiTe3", "space_group": "C2/m", "property": "effective masses", "method": {"name": "r²SCAN+rVV10 without spin–orbit coupling or phonons, as the bare bands' conductivity masses, averaged over each edge's carriers at 300 K", "program": "The DFT code and BoltzTraP2 26.3.1"}, "notes": ["A carrier's mass is the harmonic mean over directions.", "The distance to the next band is the least at one k-point, among the states within 0.1 eV of the edge.", "Spin–orbit coupling on its heavy atoms can change the masses markedly.", "Coordinates of k are in the reciprocal axes of the conventional cell.", "The remaining notes are on the crystal's structure and ground state.", "r²SCAN+rVV10 puts Cu's and Ag's filled d levels too high, so such a compound's gap is typically 0.6 to 1.1 eV too narrow, and can close."], "caution": "Some of these results are doubtful; see the notes after them.", "values": {"electron_mass_mₑ": 1.3, "electron_masses_by_direction_mₑ": {"along b": 0.68, "at 14° from [101]": 1.5, "at 33° from c": 7.9}, "electron_density_of_states_mass_mₑ": 3.1, "effective_density_of_conduction_states_at_300_K_per_cm3": 1.4e+20, "conduction_bottom_at": "near k = (0.56, 0, 0.21)", "distance_to_the_next_conduction_band_eV": 0.17, "hole_mass_mₑ": 0.25, "hole_masses_by_direction_mₑ": {"at 6° from c": 0.17, "along b": 0.23, "at 6° from the normal to the bc plane": 0.66}, "hole_density_of_states_mass_mₑ": 0.44, "effective_density_of_valence_states_at_300_K_per_cm3": 7.2e+18, "valence_top_at": "near k = (0, 0.17, 0)", "distance_to_the_next_valence_band_eV": 0.36}, "structure": {"cell": {"a": 20.649, "b": 4.11, "c": 7.399, "beta": 90.65}, "sites": [["Ag", "4i", 0.0352, 0, 0.1626], ["Ag", "4i", 0.2924, 0, 0.5467], ["Ti", "4i", 0.3526, 0, 0.9293], ["Te", "4i", 0.1026, 0, 0.8431], ["Te", "4i", 0.2409, 0, 0.191], ["Te", "4i", 0.4216, 0, 0.6256]], "relaxed_in": "r²SCAN+rVV10", "starting_structure": "a calculated one, made by putting other elements into a structure from the Materials Project or the Crystallography Open Database and relaxing it with the learned potential PET-OMat"}, "ground_state": {"method": "r²SCAN+rVV10", "program": "dft", "energy_above_hull_meV_per_atom": 42, "magnetic_order": "none"}, "notes_on_the_results": {"notes": ["HSE06 puts the conduction bottom at zone-boundary point k = (0, 0, 0.5), so the electrons' masses may differ from these.", "The gap of these bands, 0.18 eV, is well under HSE06's with spin–orbit coupling, 0.58, so a light band's mass is probably too light."], "on_the_method": {"known_error": "These bands' gap is far from HSE06's, which our tests don't cover, and a light band's mass can then be off by a factor of two or more."}}, "run_times": {"this_property": ["r²SCAN+rVV10 single point with band energies, 6 runs (12 atoms, 80 k-points): from 11 s (bands at 51 k-points) to 26 s (bands at 262 k-points) on 16 vCPUs (AMD EPYC), summing to 2.0 min.", "r²SCAN+rVV10 single point with band energies (12 atoms, 80 k-points, bands at 2 k-points): 17 s on 4 vCPUs (AMD EPYC).", "BoltzTraP2, band interpolation and Boltzmann transport (12 atoms, 7 bands, 788 irreducible k-points): 24 s on 4 vCPUs (Intel Xeon).", "Together these used 35 vCPU-minutes."]}}